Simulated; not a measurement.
{"formula": "GdRuO4", "space_group": "C2/c", "property": "lattice thermal conductivity", "of": {"temperature_K": 600}, "method": {"name": "the phonons' Boltzmann equation with three-phonon, four-phonon and isotope scattering but none by spins, and wave-like tunnelling between branches, on forces from r²SCAN", "program": "The DFT code, phono3py 4.13 and FourPhonon 1.3, with our own scripts for the force constants", "known_error": "In our test of r²SCAN near 300 K on 44 crystals that are bonded in three dimensions, it lay typically 13% above single crystals' measured values and 50% above polycrystals', and one in ten was off by a factor of 2. None of those was a metal or a magnet, or held hydrogen."}, "notes": ["The crystal is taken as perfectly ordered, and any mixing of its elements on one kind of site, as in a solid solution, would usually lower the conductivity, and greatly if their masses differ widely.", "The conductivity is a mean over directions, for the perfect lattice as it is at 0 K, whether or not that survives to this temperature.", "The force constants were fitted to the forces in 58 randomly displaced supercells, with Born charges found by perturbation theory with PBEsol+U, on the crystal as relaxed in that, with a U of 3.5 eV on Ru.", "The strongest bonds set the cubic forces' share, which says little of a loosely held atom.", "The carriers' medians are weighted by the heat that each mode carries, and that of the free path needn't be the product of the other two. These medians follow whichever modes still carry the heat, so more scattering can raise them.", "Branches are counted from the lowest at each wavevector.", "The phonons' mesh has 770 wavevectors, and a listed mode's share of the heat is that of all its equivalent wavevectors together. The modes nearest Γ also stand for the longer waves that the mesh misses, so their shares, and those of the lowest frequencies, depend on the mesh.", "Tunnelling between branches is in the conductivity, and is left out of the shares of the heat and of the medians.", "An element's sites are numbered in the order in which the structure lists them.", "The heat capacity and the diffusivity too are the vibrations' alone.", "Wavevectors q are in the reciprocal axes of the conventional cell. After ≡ comes the shortest equivalent one.", "The remaining notes are on the crystal's structure and ground state.", "r²SCAN can choose the wrong magnetic order, or give one to a crystal that really has none."], "caution": "The crystal's structure or ground state is in some doubt; see the notes after the results.", "values": {"conductivity_W_per_m_K": 3.9, "conductivity_by_axis_W_per_m_K": {"a": 4.1, "b": 3.3, "c": 4.4}, "principal_conductivities_W_per_m_K": [3.3, 4.0, 4.4], "isotopically_pure_conductivity_W_per_m_K": 3.9, "conductivity_in_100_nm_grains_W_per_m_K": 3.0, "conductivity_by_axis_within_one_100_nm_grain_W_per_m_K": {"a": 3.3, "b": 2.5, "c": 3.5}, "frequency_below_which_heat_is_carried_in_100_nm_grains_cm-1": {"50%": 79, "90%": 456}, "percent_of_heat_by_the_lowest_three_branches_in_100_nm_grains": 66, "lattice_thermal_diffusivity_mm2_per_s": 1.2, "isochoric_heat_capacity_MJ_per_m3_K": 3.14, "heat_carriers": {"median_free_path_nm": 20, "median_speed_km_per_s": 2.9, "median_lifetime_ps": 6.0, "percent_of_heat_capacity_that_carries_half_the_heat": 0.83}, "frequency_below_which_heat_is_carried_cm-1": {"50%": 65, "90%": 358}, "percent_of_heat_by_frequency_cm-1": {"0 to 100": 73, "100 to 200": 13, "200 to 300": 2, "300 to 400": 3, "400 to 500": 2, "500 to 600": 4, "over 600": 3}, "percent_of_heat_by_branch": {"1": 24, "2": 25, "3": 25, "4": 4, "5": 1, "6": 2, "7 to 36": 19}, "modes_that_carry_the_most_heat": [{"branch": 3, "at": "q = (0, 1/5, 0)", "equivalent_wavevectors": 2, "frequency_cm-1": 34, "speed_km_per_s": 5.4, "lifetime_ps": 35, "percent_of_heat": 3.4}, {"branch": 1, "at": "q = (0, 0, 1/11)", "equivalent_wavevectors": 2, "frequency_cm-1": 22, "speed_km_per_s": 2.9, "lifetime_ps": 84, "percent_of_heat": 2.9}, {"branch": 3, "at": "q = (1/7, 0, −1/11)", "equivalent_wavevectors": 2, "frequency_cm-1": 47, "speed_km_per_s": 6.2, "lifetime_ps": 17, "percent_of_heat": 2.6}, {"branch": 3, "at": "q = (0, 0, 1/11)", "equivalent_wavevectors": 2, "frequency_cm-1": 48, "speed_km_per_s": 6.1, "lifetime_ps": 14, "percent_of_heat": 2.2}, {"branch": 3, "at": "q = (0, 1/5, 1/11)", "equivalent_wavevectors": 4, "frequency_cm-1": 60, "speed_km_per_s": 5.8, "lifetime_ps": 8.9, "percent_of_heat": 2.0}, {"branch": 3, "at": "q = (1/7, 0, 0)", "equivalent_wavevectors": 2, "frequency_cm-1": 53, "speed_km_per_s": 5.9, "lifetime_ps": 13, "percent_of_heat": 1.9}, {"branch": 3, "at": "q = (1/7, 1/5, −1/11)", "equivalent_wavevectors": 4, "frequency_cm-1": 56, "speed_km_per_s": 5.6, "lifetime_ps": 8.8, "percent_of_heat": 1.8}, {"branch": 1, "at": "q = (0, 1/5, 1/11)", "equivalent_wavevectors": 4, "frequency_cm-1": 28, "speed_km_per_s": 2.9, "lifetime_ps": 30, "percent_of_heat": 1.7}], "heat_capacity_weighted_anharmonic_linewidth_percent_of_frequency": 3.2, "cubic_forces_at_classical_thermal_displacements_percent_of_harmonic": 22, "four_phonon_percent_of_heat_carrying_phonons_scattering": 8, "tunnelling_percent_of_conductivity": 10}, "structure": {"cell": {"a": 6.791, "b": 10.847, "c": 5.009, "beta": 127.02}, "sites": [["Gd", "4e", 0, 0.1361, 0.25], ["Ru", "4e", 0, 0.5835, 0.25], ["O", "8f", 0.146, 0.2976, 0.6566], ["O", "8f", 0.2325, 0.4611, 0.2269]], "relaxed_in": "r²SCAN", "starting_structure": "a calculated one from the Open Quantum Materials Database"}, "ground_state": {"method": "r²SCAN", "program": "dft", "energy_above_hull_meV_per_atom": 51, "magnetic_order": "antiferromagnetic"}, "notes_on_the_results": {"notes": ["The direction of the lowest principal value lies along b.", "The forces are those of the antiferromagnetic state that was calculated, at 0 K. Its spins then have less symmetry than the crystal, so the fit averages the force constants over their domains, and misses the harmonic forces by 1.1%. Heat that the spins carry is left out, and so is their scattering of phonons. That scattering would lower the lattice's part, above all where the spins are disordered. In our test at 300 K, MnF₂, MnO and MnTe, and NiO and Fe₂O₃ with a U, came out at 0.7 to 1.4 times their measured conductivities, but Cr₂O₃ at 3.4 times.", "The conductivity would be 8% higher without four-phonon scattering, and unchanged in the relaxation-time approximation.", "Our own correction for the longest sound waves, which phono3py's mesh samples poorly, gives 12% of the conductivity.", "The grains' walls are taken to scatter every phonon. The conductivity in grains includes 0.39 W/(m K) of tunnelling, which was calculated again with the walls' scattering added to the modes' widths. The values by axis within one grain include tunnelling.", "Tunnelling isn't calculated again for the mean values without four-phonon scattering and with one isotope of each element, but is held at 0.39 W/(m K).", "By the fitted force constants, the lowest optical mode at Γ is 99 cm⁻¹, with 88% of its kinetic energy on Gd; and the lowest mode of the waves that double the cell, at the zone-boundary point q = (1, 0, 0) ≡ (0, 1, 0), is 71 cm⁻¹, moving the atoms mostly along a, with 74% of its kinetic energy on Gd, 13% on Ru and 13% on O (10% on O1). A mode can be low because its atoms are heavy, so these shares needn't show which atom is held most loosely.", "A separate calculation of its harmonic spectrum, by frozen waves, found no imaginary mode at its own wavevectors.", "The remaining notes are on the crystal's structure and ground state.", "The crystal lies 51 meV per atom above another structure of this formula, one built by analogy with a form of SmRuO₄, in space group P2_1/c.", "In its magnetic order, a distortion shifts atoms by up to 0.01 Å, which is averaged out in the structure that is given.", "Without a U, the gap in r²SCAN of a compound with moments on an open d shell can be several times too narrow.", "The ground state leaves out spin–orbit coupling, which is strong on Ru, and can change or remove the moments, and with them the order and any gap."]}, "run_times": {"this_property": ["Drawing of randomly displaced supercells: 2 s on 4 vCPUs (AMD EPYC).", "r²SCAN single point, 62 runs (spin-polarised): from 32 s (72 atoms, 2×2×2 k-mesh) to 2.9 min (120 atoms, 12 k-points) on 16 vCPUs (AMD EPYC), summing to 82 min.", "PBEsol+U single point, 3 runs (24 atoms, spin-polarised): from 9 s (40 k-points) to 27 s (144 k-points) on 16 vCPUs (AMD EPYC), summing to 60 s.", "PBEsol+U relaxation (24 atoms, 80 k-points, spin-polarised, 7 steps): 39 s on 16 vCPUs (AMD EPYC).", "PBEsol+U single point with band energies, 3 runs (24 atoms, 144 k-points, spin-polarised): from 23 s (bands at 15 k-points) to 57 s (bands at 236 k-points) on 16 vCPUs (AMD EPYC), summing to 1.8 min.", "PBEsol+U DFPT permittivity and Born charges with their ground state (24 atoms, 90 k-points, further k-points of its own for the field's response, spin-polarised): 2.0 min on 16 vCPUs (AMD EPYC).", "phono3py and FourPhonon, phonon Boltzmann transport with three-phonon scattering and randomly sampled four-phonon processes, after a fit of force constants to given forces (12 atoms, 770 three-phonon q-points): 7.8 min on 16 vCPUs (AMD EPYC).", "Together these used 25 vCPU-hours."]}}